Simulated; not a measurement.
{"formula": "RbAgSrCl4", "space_group": "P2_1/m", "property": "Bader charges", "method": {"name": "r²SCAN+rVV10, with Bader's analysis of the density", "program": "our DFT code", "known_error": "In our tests on over 100 crystals, our DFT code's and VASP's mean charges of an element differed by 0.01 e in the median, and by about 0.3 e at most, in perchlorates, where our DFT code's match a calculation with all the electrons."}, "notes": ["A Bader charge is not an oxidation state: in a salt it's usually smaller, and in an alloy it also counts how the atoms share the space.", "Our own script averages the atoms' charges, and gives any maximum of the density on a bond between two like atoms of a non-metal or metalloid to those atoms.", "The remaining notes are on the crystal's structure and ground state.", "r²SCAN+rVV10 puts Cu's and Ag's filled d levels too high, so such a compound's gap is typically 1 to 2 eV too narrow, and can close."], "values": {"mean_charges_e": {"Rb": 0.87, "Ag": 0.5, "Sr": 1.64, "Cl": -0.75}, "mean_basin_volumes_Å3": {"Rb": 28.7, "Ag": 21.7, "Sr": 19.0, "Cl": 32.8}}, "structure": {"cell": {"a": 6.993, "b": 6.843, "c": 8.923, "beta": 109.58}, "sites": [["Rb", "2e", 0.2691, 0.25, 0.4471], ["Ag", "2e", 0.7406, 0.25, 0.807], ["Sr", "2e", 0.2692, 0.25, 0.9433], ["Cl", "2e", 0.9449, 0.25, 0.6301], ["Cl", "2e", 0.9652, 0.25, 0.0985], ["Cl", "4f", 0.4705, 0.5126, 0.7839]], "relaxed_in": "r²SCAN+rVV10", "starting_structure": "a calculated one from the Alexandria database"}, "ground_state": {"method": "r²SCAN+rVV10", "program": "our DFT code", "energy_above_hull_meV_per_atom": 73, "magnetic_order": "none"}, "run_times": {"this_property": ["Our DFT code, r²SCAN+rVV10 single point with Bader charges (14 atoms, 96 k-points): 17 s on 16 vCPUs (Intel Xeon)."]}}